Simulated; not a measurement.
{"formula": "Cd3Se2S", "space_group": "Cc", "property": "point defect", "of": {"defect": "S on Cd's site", "site": ["Cd", "4a", 0.0154, 0.4163, 0.0131]}, "method": {"name": "DD-RSH-CAM supercell at one k-point, with the atoms held where r²SCAN+rVV10 left them after a search in PBEsol, and corrected for its size", "program": "VASP 6.6.1, with our DFT code for the band gap and the permittivities, and pydefect 0.10.1 for the correction", "known_error": "This sort of defect wasn't checked systematically, but donors' levels deeper than 0.1 eV were 0.4 eV from measured ones on average, and anion vacancies' 0.2 eV."}, "notes": ["The remaining notes are on the crystal's structure and ground state.", "The gap in r²SCAN+rVV10 is typically 20 to 30% too narrow, by our tests."], "caution": "Some of these results are doubtful; see the notes after them.", "structure": {"cell": {"a": 7.366, "b": 12.766, "c": 7.362, "beta": 109.42}, "sites": [["Cd", "4a", 0, 0.0779, 0], ["Cd", "4a", 0.0025, 0.2439, 0.5121], ["Cd", "4a", 0.0154, 0.4163, 0.0131], ["Se", "4a", 0.3802, 0.084, 0.1332], ["Se", "4a", 0.3814, 0.2524, 0.6327], ["S", "4a", 0.3809, 0.4185, 0.1338]], "relaxed_in": "r²SCAN+rVV10", "starting_structure": "a calculated one from the Alexandria database"}, "values": {"host_band_gap_eV": 2.19, "stable_charges": [2, 1, 0, -1, -2], "transition_levels": [{"charges": "+2/+1", "above_valence_band_eV": 0.44, "below_conduction_band_eV": 1.76}, {"charges": "+1/0", "above_valence_band_eV": 0.67, "below_conduction_band_eV": 1.53}, {"charges": "0/-1", "above_valence_band_eV": 1.74, "below_conduction_band_eV": 0.46}, {"charges": "-1/-2", "above_valence_band_eV": 2.03, "below_conduction_band_eV": 0.17}]}, "ground_state": {"method": "r²SCAN+rVV10", "program": "our DFT code", "energy_above_hull_meV_per_atom": 3, "magnetic_order": "none"}, "notes_on_the_results": {"notes": ["Charges from +4 to −2 were calculated, in a supercell of 48 atoms whose images lie 11.2 Å apart. There, at one mean-value k-point, away from Γ, VASP relaxed 24 defect structures with PBEsol, and then, with r²SCAN+rVV10, the best at each charge that the defect held. A relaxation stops, often at its first step in the second functional, once it is predicted to gain under 4 meV more in the first or 8 meV in the second, and that gain is counted. One that runs out of steps may have up to 50 meV left. The size correction (after Kumagai and Oba) uses a static permittivity of 9.6. Of three sites it is on the one that is lowest at a charge of +4, by 0.05 and 0.09 eV in PBEsol. Its other charges were started only there, and on another site its levels may differ.", "VASP then ran DD-RSH-CAM on five of the defect's structures and on the perfect cell, with the atoms held. Those are the states that were stable in r²SCAN or might become so, and the hybrid hasn't tested any other charge. The valence-band top is the perfect cell's highest level, moved by r²SCAN's step from its k-point to the true top, and the gap of 2.2 eV is DD-RSH-CAM's by our DFT code. DD-RSH-CAM's share of exact exchange falls from 100% at short range to 16% at long range, which is the inverse of the crystal's electronic permittivity, and is half way between at 0.4 Å.", "As the Fermi level rises through the gap, the defect's charge goes from +2 to +1, then 0, then −1, then −2. (+2/+1) lies 0.44 eV above the valence-band top and 1.76 eV below the conduction-band bottom. (+1/0) lies 0.67 eV above the valence-band top and 1.53 eV below the conduction-band bottom. (0/−1) lies 1.74 eV above the valence-band top and 0.46 eV below the conduction-band bottom. (−1/−2) lies 2.03 eV above the valence-band top and 0.17 eV below the conduction-band bottom.", "Counting from the valence-band top, the study from r²SCAN+rVV10's energies, in HSE06's gap of 1.7 eV, has (+2/+1) at 0.08 eV; (+1/0) at 0.41 eV; (0/−1) at 1.30 eV; (−1/−2) at 1.61 eV. That puts (+2/+1) 1.61 eV, (+1/0) 1.28 eV, (0/−1) 0.39 eV and (−1/−2) 0.08 eV below HSE06's conduction-band bottom.", "At a charge of +2, it has 3 Se at 2.32 to 2.43 Å and 1 S at 2.77 Å, where Cd had 1 S at 2.54 Å and 3 Se at 2.64 Å. At a charge of +1, with one unpaired electron and 81% of the atoms' spin on one Se and one S, it has 1 S at 2.36 Å and 2 Se at 2.43 to 2.49 Å, where Cd had 1 S at 2.54 Å and 3 Se at 2.64 Å (of which 1 Se is now 3.06 Å away), and lies 0.5 Å off the site. At a charge of 0, it has 1 S at 2.35 Å and 2 Se at 2.45 to 2.50 Å, where Cd had 1 S at 2.54 Å and 3 Se at 2.64 Å (of which 1 Se is now 3.34 Å away), and lies 0.9 Å off the site. At a charge of −1, with one unpaired electron and 58% of the atoms' spin on one S, it has 1 S at 2.11 Å, where Cd had 1 S at 2.54 Å and 3 Se at 2.64 Å (of which 3 Se are now 2.95 to 3.54 Å away), and lies 1.4 Å off the site, and one S atom has moved 0.8 Å away from the defect's site. At a charge of −2, it has 1 S at 2.11 Å and 1 Cd at 2.50 Å, where Cd had 1 S at 2.54 Å and 3 Se at 2.64 Å (of which 3 Se are now 3.13 to 3.71 Å away), and lies 1.8 Å off the site, and one S atom has moved 1.1 Å away from the defect's site.", "At a charge of +2, DD-RSH-CAM leaves a force of 0.7 eV/Å, net of any in the perfect cell, on an atom, so that state might gain up to some tenths of an eV by relaxing.", "That near the conduction-band bottom, and at so high a charge, (−1/−2) may not lie in the gap at all, given the error of the correction for the cell's size.", "Places off the site weren't searched at a charge of +4, and so small an ion may lie lower at one. Only the nearest neighbours are listed, so longer bonds may be left out.", "The charge +1 is stable by only 0.12 eV, which is within this method's error, so it may not be stable at all."]}, "run_times": {"this_property": ["Our DFT code, r²SCAN DFPT permittivity and Born charges with their ground state (12 atoms, 80 k-points, 6×6×6 k-mesh for the density and further k-points of its own for the field's response): 3.9 min on 16 vCPUs (AMD EPYC).", "Our DFT code, RPA@r²SCAN dielectric matrix at one q-point with its ground state (12 atoms, 3 k-points, 1,362 empty bands, 150 eV screening cutoff): 53 s on 16 vCPUs (AMD EPYC).", "Our DFT code, DD-RSH-CAM single point (12 atoms, 60 k-points): 4.5 min on 16 vCPUs (AMD EPYC).", "Our DFT code, DD-RSH-CAM's screened stand-in single point with band energies (12 atoms, 60 k-points, bands at 1 k-point): 5.4 min on 16 vCPUs (AMD EPYC).", "Our DFT code, r²SCAN single point, 2 runs (12 atoms): 14 s (3×3×3 k-mesh) and 37 s (5×5×5 k-mesh) on 4 vCPUs (AMD EPYC).", "Our DFT code, r²SCAN single point with band energies (12 atoms, 3×3×3 k-mesh, bands at 78 k-points): 16 s on 16 vCPUs (AMD EPYC).", "Our DFT code, r²SCAN single point with band energies, 2 runs (12 atoms): 17 s (4×4×4 k-mesh, bands at 4 k-points) and 18 s (3×3×3 k-mesh, bands at 11 k-points) on 4 vCPUs (AMD EPYC).", "Our DFT code, HSE06 single point with band energies (12 atoms, 60 k-points, bands at 1 k-point): 3.4 min on 16 vCPUs (AMD EPYC).", "Our DFT code, r²SCAN DFPT Γ-point phonons, permittivity and Born charges with their ground state (12 atoms, 80 k-points, 6×6×6 k-mesh for the density and further k-points of its own for the field's response): 5.8 min on 16 vCPUs (AMD EPYC).", "pydefect, finite-size charge corrections, 27 runs: 2 to 3 s each on 4 vCPUs, summing to 67 s.", "Its runs, timed or not, include those on the perfect crystal, and the semilocal search for the defect's structures."]}}